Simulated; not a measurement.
{"formula": "ScCrPd6", "space_group": "P4/mmm", "property": "magnetocrystalline anisotropy and orbital moments", "method": {"name": "r²SCAN with spin–orbit coupling, in the projected form, by second variation, summed by tetrahedra", "program": "dft", "known_error": "On 20 ferromagnetic metals in our tests, given their measured structures and orders, it had the measured easy direction for 16 and the anisotropy constant within a factor of two for 10, but another order can reverse its sign. r²SCAN has no unique form for spins that can tilt. On 60 random magnets with small cells, in the DFT code but with smearing, older PAW data and coarser k-meshes, the spin–orbit part in its multicollinear form, which we trust less, differed from the projected form's by a median of 21%, and had the other sign for 6. In the projected form, second variation came within 10% of self-consistent runs for 56 of the 58 of those that had both."}, "notes": ["In the calculated order, spins are opposed in all of the Cr–Cr pairs at 3.93 Å and in none at 5.56 Å. The real crystal's pattern can be another.", "The anisotropy is for 0 K, and includes the dipolar energy. We haven't tested the orbital moments against measurements.", "The remaining notes are on the crystal's structure and ground state.", "r²SCAN puts the magnetic metals Cr, Fe and Co too low in energy beside many of their compounds, so one that has been made can seem unstable, most of all where that element is among its competing phases.", "r²SCAN can give a metal moments that are too large, or that the real one lacks, and can choose the wrong order."], "structure": {"cell": {"a": 3.929, "c": 7.911}, "sites": [["Sc", "1a", 0, 0, 0], ["Cr", "1b", 0, 0, 0.5], ["Pd", "1c", 0.5, 0.5, 0], ["Pd", "1d", 0.5, 0.5, 0.5], ["Pd", "4i", 0, 0.5, 0.254]], "relaxed_in": "r²SCAN", "starting_structure": "a calculated one from the Alexandria database"}, "values": {"anisotropy_constant_MJ_per_m3": 0.11, "anisotropy_energy_meV_per_magnetic_atom": 0.087, "easy_axis": "c", "direction_is_clear_of_the_k_point_error": true, "orbital_moments_μB": {"spins along c": {"Cr": 0.003}, "spins along a": {"Cr": -0.003}}}, "ground_state": {"method": "r²SCAN", "program": "dft", "energy_above_hull_meV_per_atom": 14, "magnetic_order": "antiferromagnetic"}, "notes_on_the_results": {"notes": ["Spin–orbit coupling is added to the collinear state by second variation. In r²SCAN the spin moments within atomic spheres are Cr ±3.48 μB.", "The easy axis is c. Spins at right angles to it, along a, cost 0.087 meV per magnetic atom more, so K = 0.114 MJ/m³, to within about 0.037 from the k-points and how they are summed.", "In meV per magnetic atom, the energy along a less that along c is made of +0.0388 from spin–orbit coupling in second variation with smearing, +0.0269 from removing the smearing and +0.0213 from the dipolar fields between the atoms (without a sample's shape). Half the change in each element's spin–orbit energy is Sc +0.0054, Cr −0.0745, Pd +0.1124. That splits what two elements cause together equally between them, and would add up to the first part if second order were exact. The shares leave out what removing the smearing adds, so they are at best a rough guide to which element causes the anisotropy.", "Orbital moments are means over a site's atoms, projected on orthogonalised (Löwdin) atomic orbitals, in second variation, and positive where parallel to the atom's spin.", "The dipolar part is summed over the spin density of the run without spin–orbit coupling. It leaves out each atom's field on itself, taking an atom to be all the points that lie nearest to it.", "In its projected form, r²SCAN sees the spin density only along the direction that is being tested, so a tilt of the spins away from that direction has no exchange field.", "The finest k-mesh has 1,176 points. The directions' energies are summed on it by tetrahedra, which have no smearing but converge more slowly with the k-mesh. The density, the spin and orbital moments and the elements' shares have a Gaussian smearing of 0.1 eV. The PAW data and the cutoff, of 528 eV, are the defaults of the DFT code."]}, "run_times": {"this_property": ["r²SCAN single point (16 atoms, 147 k-points, spin-polarised): 35 s on 4 vCPUs (Intel Xeon).", "NumPy and SciPy, dipolar sum over the spin density: 16 s on 4 vCPUs (Intel Xeon).", "r²SCAN single point with force-theorem magnetic anisotropy, continued from the converged state (16 atoms, 147 k-points, 1,176-point k-mesh for the non-self-consistent bands, spin-polarised): 5.5 min on 4 vCPUs (Intel Xeon).", "Together these used 25 vCPU-minutes."]}}